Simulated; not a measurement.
{"formula": "Y", "space_group": "P6_3/mmc", "property": "magnetic ground state among collinear orders", "method": {"name": "r²SCAN", "program": "dft", "known_error": "On metals with no moment on V to Ni or in an f shell in our tests, it told rightly whether a magnet has a net moment or is an antiferromagnet in 4 of 7, gave moments to 7 of 18 that have no magnetic order, and made weak magnets' moments several times too large. Its competing phases and elements may have used any of our builds. Put on one zero, their energies agreed within 0.13 meV per atom in nine of ten, but about one magnetic run in fifty ended in another state."}, "notes": ["The moments are spins alone, and a site's is that within a sphere whose radius is about 0.4 of its atom's shortest bond.", "A label such as Y2 counts that element's sites, in the structure's order.", "A crystal with this formula and space group has been made, but this one began from another, predicted structure, and needn't have the same arrangement of atoms.", "r²SCAN can give a metal moments that are too large, or that the real one lacks, and can choose the wrong order."], "caution": "Some of these results are doubtful; see the notes after them.", "structure": {"cell": {"a": 3.63, "c": 11.789}, "sites": [["Y", "2a", 0, 0, 0], ["Y", "2c", "1/3", "2/3", 0.25]], "relaxed_in": "r²SCAN", "starting_structure": "a calculated one from the Alexandria database"}, "values": {"magnetic_order": "antiferromagnetic", "kind_of_order_is_decided_in_this_method": true, "net_moment_μB_per_formula_unit": 0.0, "site_moments_μB": {"Y2": [0.42, -0.42]}, "list_of_orders": [{"order": "the ground state's order (spins opposed in all of the Y2–Y2 pairs at 6.28 Å and none at 6.30 Å)", "energy_meV_per_magnetic_atom": -22}, {"order": "parallel spins (0.3 μB on Y)", "energy_meV_per_magnetic_atom": 0}, {"order": "no moments", "energy_meV_per_magnetic_atom": 44}]}, "ground_state": {"method": "r²SCAN", "program": "dft", "energy_above_hull_meV_per_atom": 31}, "notes_on_the_results": {"notes": ["By their coarse meshes of k-points, the list's energies can be several meV off.", "Another structure of this formula, a measured one (COD 9010984) in space group P6_3/mmc too but with its atoms arranged differently, lies 31 meV per atom below the crystal.", "Spins are parallel out to 3.63 Å, and opposed in all of the Y2–Y2 pairs at 6.26 Å and in none at 6.29 Å. The spins form alternating (001) layers, 5.9 Å apart.", "This is the lowest state found from five collinear starts. The list's distances and energies, per magnetic atom, are from rougher runs with fewer k-points, on the structure relaxed from parallel spins. With the two compared states relaxed and with the full k-points, this state lies 25 meV per magnetic atom below parallel spins. The atoms that count as magnetic here are half of the Y."]}}